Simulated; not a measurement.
{"material": "perovskite KTaO₃, as a (001) film at +1% biaxial strain", "wanted": "its permittivity, soft modes and gap, as a capacitor's dielectric", "series": ["perovskite KTaO₃, as a (001) film under biaxial strain: the strain changes", "perovskite ATaO₃, as a (001) film at +1% biaxial strain: A changes", "perovskite KMO₃, as a (001) film at +1% biaxial strain: M changes"], "method": "Plane-wave PAW DFT in VASP 6.6.1 (a patched build, r10), at 0 K and without spin, in a neutral periodic cell, K₄Ta₄O₁₂. It has a cutoff of 600 eV, mostly the GW potentials, a correction for Pulay stress, and 16 k-points, moved a quarter of a step off Γ. The learned potential PET-MAD searched for distortions from 34 shaken starts, in 2 orientations, and PBEsol relaxed its lowest 3 minima and went on from the lowest. Each functional relaxed the atoms and the lattice itself, and went on downhill wherever a vibration at Γ was unstable, alone or with a strain, whose stiffness was taken from the learned potential. So only distortions with this cell's period were tried. The film is a bulk cell with no surfaces, which can stretch and shear out of its plane. Its strain is counted from the stress-free cell's lattice in the same functional, made cubic at its own volume, and is positive in tension. Force constants are by central differences: along all 57 directions in PBEsol, and along the soft and polar ones (10 in r²SCAN+rVV10 and 10 in the LDA) in the others, with PBEsol's between the rest. Optical permittivities and Born charges are by perturbation theory, which VASP doesn't have for meta-GGAs. So each permittivity that is labelled r²SCAN+rVV10 has that functional's structure and forces, but PBEsol's optical part and Born charges on that structure. For fields of 1 MV/cm, the atoms are relaxed at fixed strain under the field's forces on their zero-field Born charges, with the symmetry that the field leaves. Gaps are on a finer mesh through Γ. A hybrid's is for the r²SCAN+rVV10 structure, as PBEsol's gap there plus the hybrid's change from it on a coarse mesh. The dielectric-dependent hybrid is PBE0 with its share of exact exchange set to 1 over PBEsol's mean optical permittivity there.", "definitions": "Permittivities are relative and at fixed strain, for one domain with classical ions at 0 K, and have no part from moving walls, hopping defects or carriers. a, b and c are the conventional axes of the ideal perovskite structure, as this cell deforms them. Where it shears them, values along a, b and c are along the three perpendicular directions that lie nearest to them. A mean is a third of the trace. A numerical range is for every force constant being 0.1 eV/Å² stiffer or softer, and a permittivity is given as over a value where a direction that carries a dipole is too flat to resolve. The permittivity between two fields is the change in electric displacement over the change in field, each applied to the relaxed cell. An axis's soft mode is the lowest transverse vibration that gives at least a tenth of the ions' permittivity along it, or else the one that gives most. Where several give about a tenth, a slight change in the forces can change which that is. Even with no strain, a film's plane can split equal vibrations, and so their share. A negative frequency is an imaginary one. A polar distortion is one that allows a polarisation which the ions on their ideal sites wouldn't, and may be only a dopant's off-centring. Shifts are from the nearest ideal sites, less the anions' mean shift. Their polarisation has no part from the electrons, and includes that of the atoms that move around a dopant or vacancy, which isn't ferroelectricity. Space groups hold within 0.012 Å, and coordinations are Hoppe's effective ones. A cell's framework is the bonds of the cations on Ta's sites, up to 1.3 times each one's mean length. The cell counts as its phase while it keeps most of the ideal framework's bonds, gains few others, and keeps roughly its shape, so it may be tilted, distorted, or rebuilt around a dopant.", "known_errors": ["Against measurements, where the first method is judged by marks that were set beforehand. In these checks alone, a cell with any polar distortion counts as having a 1/ε of 0, since none of the measured crystals is ferroelectric.", "1/ε of titanates and KTaO₃ at room temperature, in r²SCAN+rVV10, PBEsol and the LDA: 5 values are off by a mean 46%, 61% and 32%, or with signs −43%, −61% and −12% (mark 20%). That misses. Scored again afterwards, with each polar cell's own permittivity: 5 values are off by a mean 36%, 42% and 32%, or with signs −33%, −41% and −12%.", "1/ε of rutile, titanates and BaZrO₃ under 50 K, in r²SCAN+rVV10, PBEsol and the LDA: 6 values are off by a mean 32%, 49% and 31%, or with signs −27%, −49% and −2.7% (mark 20%). That misses.", "1/ε between undoped oxides or their axes, in r²SCAN+rVV10, PBEsol and the LDA: 20 changes are off by 23%, 24% and 26% of their mean size (mark 50%); the sign is right in 20, 20 and 20 of 20 (mark 80%). That passes. Scored again afterwards, with each polar cell's own permittivity: 20 changes are off by 24%, 26% and 26% of their mean size; the sign is right in 20, 19 and 20 of 20.", "Whether a crystal, alloy or strained film is ferroelectric when cold, in r²SCAN+rVV10, PBEsol and the LDA: it's right in 17, 15 and 17 of 19 (mark 80%). That passes.", "Anatase's soft mode under strain, with no measurement on strained rutile, in r²SCAN+rVV10, PBEsol and the LDA: 3 changes are off by 113%, 121% and 62% of their mean size (mark 50%); the sign is right in 3, 3 and 3 of 3 (mark 100%). That misses.", "SrTiO₃'s permittivity between ±1 MV/cm at room temperature, from a fit that is probably extrapolated, and which of two directions in rutile a field lowers more, in r²SCAN+rVV10, PBEsol and the LDA: 1 value is off by 39%, 54% and 17%, or with signs 39%, 54% and 17% (mark 30%); the sign is right in 1, 1 and 1 of 1 (mark 100%). That misses.", "Undoped oxides' soft modes at room temperature, in r²SCAN+rVV10, PBEsol and the LDA: 11 values are off by a mean 17%, 27% and 15%, or with signs −14%, −27% and −9% (mark 15%). That misses.", "Lattice constants from rutile to RuO₂, IrO₂ and SnO₂, in r²SCAN+rVV10, PBEsol and the LDA: 6 changes are off by 10%, 17% and 16% of their mean size (mark 20%); the sign is right in 6, 6 and 6 of 6 (mark 100%). That passes.", "Undoped oxides' lattice constants at room temperature, in r²SCAN+rVV10, PBEsol and the LDA: 12 values are off by a mean 0.2%, 0.3% and 1.2%, or with signs −0.2%, −0.3% and −1.2% (mark 0.5%). That passes.", "Undoped oxides' optical permittivity, which for the first method is PBEsol's on its structure, in r²SCAN+rVV10, PBEsol and the LDA: 7 values are off by a mean 15%, 16% and 15%, or with signs 15%, 16% and 15% (mark 10%). That misses.", "Undoped oxides' gaps, mostly optical ones, in HSE06, the dielectric-dependent hybrid, r²SCAN+rVV10, PBEsol and the LDA: 18 values are off by a mean 8%, 6%, 29%, 42% and 40%, or with signs −2.6%, 3.0%, −29%, −42% and −40% (mark 10%); 11 changes are off by 38%, 20%, 38%, 48% and 43% of their mean size (mark 50%); the sign is right in 10, 11, 10, 9 and 10 of 11 (mark 80%). That passes.", "A ferroelectric cell's permittivity is that of one frozen domain. So a dopant or strain that makes it more polar can lower it here, and yet raise it at room temperature, by bringing the Curie point nearer. No such permittivity has a check against measurements.", "A finer k-mesh moved a soft mode's force constant by up to 0.1 eV/Å² in rutile, anatase and SrTiO₃, which is about 3% of a permittivity of 100, and 30% of one of 1,000. Equivalent axes can differ by as much. Four cases were repeated whole on finer meshes, which moved their gaps by under 1%.", "In the first 63 repeats in Quantum ESPRESSO, with other potentials, PBEsol's 1/ε differed by a median 3%. Soft crystals differed more: KTaO₃'s permittivity was about 330 here and 2,500 there, and BaO's 109 and 75.", "The learned potential slightly favours polar forms. Of the first 135 cells that were searched again from another seed, two ended lower, by 1 and 4 meV per formula unit. "], "doubts": ["Some of these results are doubtful; see the notes after them."], "static_permittivity_along_a_b_c": {"r²SCAN+rVV10": [121, 121], "PBEsol": [98.8, 98.8], "LDA": [291, 291]}, "optical_permittivity_along_a_b_c": {"PBEsol on the r²SCAN+rVV10 structure": [5.32, 5.32, 5.41], "PBEsol": [5.29, 5.29, 5.41], "LDA": [5.44, 5.44, 5.47]}, "normal to the film": {"static_permittivity's_numerical_range": {"r²SCAN+rVV10": [85.2, 89.9], "PBEsol": [90.8, 96.4], "LDA": [77.3, 81.5]}}, "its_share_of_the_ions'_permittivity": {"r²SCAN+rVV10": [0.55, 0.55, 0.79], "PBEsol": [0.52, 0.52, 0.78], "LDA": [0.59, 0.59, 0.73]}, "the_cell's_lowest_and_highest_optical_vibration_per_cm": {"PBEsol": [71, 904]}, "gap_eV": {"r²SCAN+rVV10": 2.69, "PBEsol": 2.22, "LDA": 2.11, "HSE06": 3.65, "dielectric-dependent hybrid": 3.86}, "dielectric-dependent_hybrid's_share_of_exact_exchange": 0.187, "space_group": {"r²SCAN+rVV10": "Amm2, with a polar distortion", "PBEsol": "Amm2, with a polar distortion", "LDA": "Amm2, with a polar distortion"}, "a_b_c_A": {"r²SCAN+rVV10": [4.022, 4.022, 3.966], "PBEsol": [4.027, 4.027, 3.97], "LDA": [3.997, 3.997, 3.943]}, "angles_deg": {"r²SCAN+rVV10": [90.0, 90.0, 90.0], "PBEsol": [90.0, 90.0, 90.0], "LDA": [90.0, 90.0, 90.0]}, "volume_per_formula_unit_A3": {"r²SCAN+rVV10": 64.15, "PBEsol": 64.37, "LDA": 62.99}, "mean_polar_shift_of_Ta_along_a_b_c_A": {"r²SCAN+rVV10": [-0.057, 0.057, 0.0], "PBEsol": [-0.063, 0.063, 0.0], "LDA": [-0.037, 0.037, 0.0]}, "mean_angle_at_the_anions_that_join_octahedra_deg": {"r²SCAN+rVV10": 176.4, "PBEsol": 176.0, "LDA": 177.6}, "as_a_film": {"normal_along_a_b_c": [0.0, 0.0, 1.0], "mean_stress_in_the_plane_GPa": {"r²SCAN+rVV10": 4.0, "PBEsol": 3.5, "LDA": 4.7}, "energy_over_the_stress-free_cell_meV_per_formula_unit": {"r²SCAN+rVV10": 17.8, "PBEsol": 16.2, "LDA": 20.0}}, "what_explains_them_in_r²SCAN+rVV10": {"by_element": {"K": {"mean_bond_A": 2.829, "shortest_bond_A": 2.791, "coordination": 12.0, "largest_shift_A": 0.05, "mean_PBEsol_born_charge_along_a_b_c_e": [1.16, 1.16, 1.16]}, "Ta": {"mean_bond_A": 1.995, "shortest_bond_A": 1.952, "coordination": 5.9, "largest_shift_A": 0.08, "mean_PBEsol_born_charge_along_a_b_c_e": [8.34, 8.34, 8.71]}, "O": {"largest_shift_A": 0.01, "mean_PBEsol_born_charge_along_a_b_c_e": [-3.17, -3.17, -3.29]}}, "framework's_bonds": {"ideal": 24, "lost": 0, "new": 0}, "valence_edge": {"over_the_mean_potential_at_the_oxygen_cores_eV": 122.25, "elements'_shares": {"O": 1.0}}, "conduction_edge": {"over_the_mean_potential_at_the_oxygen_cores_eV": 124.94, "elements'_shares": {"Ta": 0.93, "O": 0.05}}}, "changes": {"from": "perovskite KTaO₃, as a (001) film at 0% biaxial strain", "1000 over the static permittivity normal to the film": {"r²SCAN+rVV10": 6.8, "LDA": 6.3, "methods_agree_on_the_sign": "yes"}, "1000 over the mean static permittivity": {"r²SCAN+rVV10": 4.6, "PBEsol": 7.3, "LDA": -1.7, "methods_agree_on_the_sign": "no"}, "the gap, in eV": {"r²SCAN+rVV10": 0.07, "PBEsol": 0.1, "LDA": 0.01, "HSE06": 0.07, "dielectric-dependent hybrid": 0.1, "methods_agree_on_the_sign": "too close to tell"}}, "r²SCAN+rVV10_structure": {"cell_A": [[4.022, 0.0, 3.966], [-4.022, 0.0, 3.966], [0.0, -8.044, 0.0]], "fractional_positions": {"K": "0.9981 0.0019 0.4981; 0.9981 0.0019 0.9981; 0.4981 0.5019 0.4981; 0.4981 0.5019 0.9981", "Ta": "0.9951 0.5049 0.7452; 0.9951 0.5049 0.2452; 0.4951 0.0049 0.7452; 0.4951 0.0049 0.2452", "O": "0.0015 0.4985 0.5025; 0.0015 0.4985 0.0025; 0.2525 0.2475 0.7515; 0.5015 0.9985 0.5025; 0.2525 0.2475 0.2515; 0.5015 0.9985 0.0025; 0.2527 0.7473 0.7527; 0.2527 0.7473 0.2527; 0.7527 0.2473 0.7527; 0.7525 0.7475 0.7515; 0.7527 0.2473 0.2527; 0.7525 0.7475 0.2515"}}, "notes_on_the_results": {"doubts": ["In r²SCAN+rVV10, PBEsol and the LDA the cell is polar, so its permittivity may be a frozen ferroelectric's, and far from that at room temperature."]}, "run_times": ["a search with the learned potential PET-MAD, 2 runs (20 atoms): 65 to 94 s each on 16 vCPUs (AMD EPYC, Intel Xeon).", "PBEsol relaxation in VASP, 6 runs (20 atoms): 136 to 516 s each on 16 vCPUs (AMD EPYC).", "PBEsol forces on displaced atoms in VASP, 3 runs (20 atoms): 520 to 784 s each on 16 vCPUs (AMD EPYC).", "r²SCAN+rVV10 relaxation in VASP, 2 runs (20 atoms): 527 to 1,039 s each on 16 vCPUs (AMD EPYC, Intel Xeon).", "PBEsol permittivity and Born charges by perturbation theory in VASP, 3 runs (20 atoms): 509 to 774 s each on 16 vCPUs (AMD EPYC, Intel Xeon).", "r²SCAN+rVV10 forces on displaced atoms in VASP, 4 runs (20 atoms): 503 to 727 s each on 16 vCPUs (AMD EPYC, Intel Xeon).", "r²SCAN+rVV10 relaxation under constant forces in VASP (20 atoms): 507 s on 16 vCPUs (AMD EPYC).", "r²SCAN+rVV10 levels on a fine mesh in VASP (20 atoms): 381 s on 16 vCPUs (AMD EPYC).", "PBEsol relaxation under constant forces in VASP (20 atoms): 162 s on 16 vCPUs (Intel Xeon).", "PBEsol levels on a fine mesh in VASP, 3 runs (20 atoms): 165 to 227 s each on 16 vCPUs (AMD EPYC, Intel Xeon).", "LDA relaxation in VASP, 2 runs (20 atoms): 279 to 285 s each on 16 vCPUs (AMD EPYC).", "LDA forces on displaced atoms in VASP, 3 runs (20 atoms): 144 to 467 s each on 16 vCPUs (AMD EPYC).", "LDA permittivity and Born charges by perturbation theory in VASP (20 atoms): 957 s on 16 vCPUs (Intel Xeon).", "LDA relaxation under constant forces in VASP (20 atoms): 136 s on 16 vCPUs (Intel Xeon).", "LDA levels on a fine mesh in VASP (20 atoms): 153 s on 16 vCPUs (AMD EPYC).", "HSE06 single point in VASP, 2 runs (20 atoms): 403 to 420 s each on 32 vCPUs (AMD EPYC, Intel Xeon).", "dielectric-dependent hybrid single point in VASP (20 atoms): 364 s on 32 vCPUs (AMD EPYC)."]}